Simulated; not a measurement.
{"what": "the Si 2p, O 1s and N 1s XPS lines at a defect", "defect": "Si in place of Hf", "place": "3.4 Å from the electrode's outer plane at interface 1, in the amorphous HfO₂", "stack": "amorphous HfO₂ and amorphous SiO₂ between TiN(001) electrodes with 1.7 more O per nm²", "series": ["XPS lines: Impurities in place of the oxide's cation at interface 1, in a stack of amorphous HfO₂ and amorphous SiO₂ between TiN(001) electrodes with 1.7 more O per nm², by the element"], "model": "The clean cell has 311 atoms and an area of 116 Å², with sides of 10.8 and 10.8 Å. It repeats the electrode and the oxide with no vacuum, so it's a shorted capacitor with two interfaces, whose outer planes of metal are 23.0 Å apart. The amorphous HfO₂ lies at interface 1 and reaches 12.2 Å from it, and the amorphous SiO₂ at interface 2. The electrode is 5 atomic planes of rock-salt TiN(001). It has r²SCAN's lattice. The oxide has 2 O atoms beyond its formula for each interface. So thin a glass lies partly in layers along the electrodes. The clean stack has fields of its own, which a charged defect feels: its bands fall towards the boundary between the oxides from both sides, by about 1.2 eV through the SiO₂. The learned potential PET-MAD melted the oxide and cooled it over 19 ps to its bulk's density, with springs that kept the electrode whole, the silica fully bonded and the layers from mixing. r²SCAN took the lowest of 3 such stacks, tried 56 local disturbances on it (none of the last round lowered it by over 0.06 eV), and relaxed its atoms and period. It is one model, and a real interface has many structures. A barrier comes from a straight line through the oxide's inner potentials, extended towards the metal, though in a glass they can bend. ", "method": "XPS binding energies by ΔSCF in VASP 6.6.1, with plane waves to 420 eV and PAW potentials, in the meta-GGA r²SCAN, the meta-GGA LAK and the GGA PBEsol, each self-consistent. A binding energy is the total energy with one core electron taken from one atom, less the ground state's, with the atoms held. The valence electrons relax about the hole. The hole is spherical and has no spin, and the other core electrons are frozen, so there are no multiplets, spin–orbit splittings, satellites or widths. The structures were relaxed beforehand in our DFT code's r²SCAN. The runs have the one k-point (¼, ¼, 0), 0.2 eV of Gaussian smearing and no spin. The electron goes to the Fermi level, so the cell stays neutral. The hole's periodic images are removed by this study's own model of a Gaussian charge between grounded plates, with the oxide's calculated optical permittivity. The metal's electrons screen the hole, partly on its own atom, whose gain is counted in the bands within about 1 eV of the Fermi level. Holes are made only in the metal and within about 5.5 Å of it, since in so small a cell a further one and its images can pull the oxide's conduction band down to the Fermi level. The defect has the lowest form that a search found near its site, from starts that were built by rule or proposed by learned potentials. It's named as it was built, and its bonds show what it became. Only a few of the added and near atoms have a hole. Most near ones were picked for a bond to an added atom or for the largest change of their potential in our DFT code, so they aren't typical. The Fermi level sets its charge. Its own images are removed by that model too, with the static permittivity and a charge that is fitted to the far atoms' levels. The PAW files are Hf_sv_GW, N, O, Si_GW and Ti_sv. Where mixing didn't settle, a run went on by direct minimisation, and any error from FEXCP is that first try's.", "known_errors": "Against measurements, this study's HSE06 values (r²SCAN's at metals) were off on average by 0.32 eV (28.4%) in 55 shifts of atoms at interfaces or defects (with the right sign in 50 of the 51 of 0.3 eV or more), 0.33 eV (12.1%) in 16 shifts between layers (with the right sign in 16 of the 16 of 0.3 eV or more) and 0.42 eV (42% of a typical shift of 1 eV) in 38 lines counted from another element's or from a metal's Fermi level. Our marks are 25% with nine right signs in ten for each of the first two groups, and 0.5 eV for the third. By those, the first misses. Without GeO₂'s values, whose miss led us to change Ge's PAW file, the first group was 0.29 eV (26.6%) off, and the first misses. 49 more measured values have no calculated one. A measured peak's assignment to a bonding is itself often inferred, and some were measured on another shell, as Ga's and Ge's 3d. Of the shifts in the first two groups, Si's 36 were 0.20 eV (10.8%) off; O's 12 were 0.50 eV (32.1%) off. As a test of the frozen core, HSE06's shifts between gas molecules were set against all-electron ΔSCF in PySCF: Si 2p was, on average over 5 shifts, 0.26 eV (12%) too large; O 1s was, on average over 15 shifts, 0.02 eV (1%) off; N 1s was, on average over 5 shifts, 0.07 eV (2%) off. The oxide's binding energies include this model's interface dipole, and are probably too high: against 18 measurements, such stacks' barriers for electrons in our DFT code's HSE06 were 0.8 eV off on average (25%) with oxidised interfaces and 1.3 eV (42%) with stoichiometric ones, mostly too low. In r²SCAN, in two stacks on Ru, a 4 × 4 mesh of k-points lowered the metal's line by 0.12 to 0.13 eV, which can be most of a metal atom's shift, and six of the oxide's by up to 0.06 eV (6% of a shift of 1 eV). In four stacks, twice the area moved eight of the oxide's lines by −0.07 to +0.12 eV. It raised most those whose hole draws part of an electron into the oxide, as happens where the barrier is low. ", "notes": ["With the defect, 5 bonds beyond the defect's own atoms have formed or broken, so the changes include a rearrangement of the stack.", "The clean stack has fields of its own, which a charged defect feels: its bands fall towards the boundary between the oxides from both sides, by about 1.2 eV through the SiO₂. "], "conventions": "A shift is positive where the binding energy is higher, and counts from a layer's mean line in the clean stack: Si 2p from that of the amorphous SiO₂, O 1s from that of the amorphous HfO₂ and N 1s from that of the electrode. A mean line is that of the layer's regular inner atoms, with their mean initial state and the mean screening of up to three of them. In the oxide they are those 3 to 5.5 Å from the metal, which screens them more than it would a thick film, and so unevenly that this zero is uncertain by a few tenths of an eV. A shift's initial-state part is that of the core's Kohn–Sham level in the ground state, and its final-state part is the rest, which comes from how the hole is screened. Each binding energy is calculated as a difference from the same line in a gas, and put on an absolute scale by the measured Si 2p at 107.3 eV in SiH₄ (as given in Ozaki, arXiv:1607.05544, 2016), O 1s at 539.9 eV in H₂O (as given in Huang, J. Chem. Theory Comput., 20, 7990, 2024) and N 1s at 405.56 eV in NH₃ (as given in Huang, J. Chem. Theory Comput., 20, 7990, 2024). A shift uses no measured value. Bader charges are our DFT code's, in r²SCAN, without the hole. Atoms keep their numbers in the clean stack. A depth counts from the plane that divides two layers, which an interface's own atoms can lie on either side of. Added atoms follow the last. A change is an atom's binding energy with the defect, less its own in the clean stack. Places in Å count from the defect's centre, with z across the layers.", "mean_lines_of_the_clean_stack": [{"line": "N 1s", "layer": "electrode", "inner_atoms": 13, "of_which_a_hole_counts_in_the_mean": 1, "shift_eV": "the zero", "N 1s binding energy from the Fermi level, eV": {"r²SCAN": 397.18, "LAK": 397.12, "PBEsol": 397.4}, "standard_deviation_of_their_initial_state_shifts_in_PBEsol_eV": 0.04}, {"line": "O 1s", "layer": "amorphous HfO₂", "inner_atoms": 14, "of_which_a_hole_counts_in_the_mean": 3, "shift_eV": "the zero", "O 1s binding energy from the Fermi level, eV": {"r²SCAN": 531.36, "LAK": 531.4, "PBEsol": 531.33}, "standard_deviation_of_their_initial_state_shifts_in_PBEsol_eV": 0.29, "part of the line that is screening by the other layers, in the continuum model, eV": -0.28}, {"line": "Si 2p", "layer": "amorphous SiO₂", "inner_atoms": 7, "of_which_a_hole_counts_in_the_mean": 3, "shift_eV": "the zero", "Si 2p binding energy from the Fermi level, eV": {"r²SCAN": 103.44, "LAK": 103.65, "PBEsol": 103.13}, "standard_deviation_of_their_initial_state_shifts_in_PBEsol_eV": 0.3, "part of the line that is screening by the other layers, in the continuum model, eV": -0.77}, {"line": "O 1s", "layer": "amorphous SiO₂", "inner_atoms": 12, "of_which_a_hole_counts_in_the_mean": 3, "shift_eV": {"r²SCAN": 1.3, "LAK": 1.36, "PBEsol": 1.25}, "O 1s binding energy from the Fermi level, eV": {"r²SCAN": 532.67, "LAK": 532.76, "PBEsol": 532.59}, "standard_deviation_of_their_initial_state_shifts_in_PBEsol_eV": 0.3, "part of the line that is screening by the other layers, in the continuum model, eV": -0.7}], "the_same_atoms_in_the_clean_stack": [{"atom": "O233", "place": "4.0 Å into the amorphous HfO₂ from the electrode's outer plane at interface 1", "bonds_angstrom": {"Hf227": 2.02, "Hf199": 2.129, "Hf140": 2.18}, "bond_angles_degrees": [91, 129, 138], "bader_charge": -1.34, "O 1s shift, eV": {"r²SCAN": -0.57, "LAK": -0.58, "PBEsol": -0.55}, "parts_of_PBEsol's_shift_eV": {"initial_state": -0.5, "final_state": -0.05}, "O 1s binding energy from the Fermi level, eV": {"r²SCAN": 530.79, "LAK": 530.82, "PBEsol": 530.78}, "its_gain_of_electrons_with_the_hole_in_r²SCAN": 0.0}, {"atom": "N112", "place": "in the electrode's outer plane at interface 1", "bonds_angstrom": {"Ti116": 2.067, "Ti124": 2.154, "Ti117": 2.168, "Ti123": 2.168, "Ti94": 2.181, "Hf140": 2.541}, "bader_charge": -1.78, "N 1s shift, eV": {"r²SCAN": -0.33, "LAK": -0.34, "PBEsol": -0.31}, "parts_of_PBEsol's_shift_eV": {"initial_state": -0.26, "final_state": -0.05}, "N 1s binding energy from the Fermi level, eV": {"r²SCAN": 396.85, "LAK": 396.78, "PBEsol": 397.09}}], "with_the_defect": [{"place": "3.4 Å into the amorphous HfO₂ from the electrode's outer plane at interface 1", "new_bonds_angstrom": {"O154–Hf227": 2.18, "O166–Si312": 1.62, "O213–Si312": 1.68, "O219–Si312": 1.66, "O233–Si312": 1.65}, "broken_bonds_angstrom": {"O141–Hf227": 3.2, "Hf149–O198": 2.92, "Hf156–O223": 2.99, "O203–Hf227": 3.21}, "atoms_with_a_hole": [{"atom": "Si312", "which": "added", "place": "3.4 Å into the amorphous HfO₂ from the electrode's outer plane at interface 1", "bonds_angstrom": {"O166": 1.616, "O233": 1.654, "O219": 1.656, "O213": 1.682}, "bader_charge": 3.29, "Si 2p shift, eV": {"r²SCAN": -0.26, "LAK": -0.23, "PBEsol": -0.29}, "parts_of_PBEsol's_shift_eV": {"initial_state": 0.17, "final_state": -0.46}, "Si 2p binding energy from the Fermi level, eV": {"r²SCAN": 103.18, "LAK": 103.41, "PBEsol": 102.84}, "its_gain_of_electrons_with_the_hole_in_r²SCAN": 0.02}, {"atom": "O233", "which": "bonded to the added Si", "place": "4.4 Å into the amorphous HfO₂ from the electrode's outer plane at interface 1", "bonds_angstrom": {"Si312": 1.654, "Hf227": 2.116, "Hf199": 2.349}, "bond_angles_degrees": [85, 134, 141], "bader_charge": -1.54, "O 1s shift, eV": {"r²SCAN": 0.52, "LAK": 0.58, "PBEsol": 0.46}, "parts_of_PBEsol's_shift_eV": {"initial_state": 0.03, "final_state": 0.43}, "O 1s binding energy from the Fermi level, eV": {"r²SCAN": 531.88, "LAK": 531.98, "PBEsol": 531.79}, "its_gain_of_electrons_with_the_hole_in_r²SCAN": 0.0, "change_eV": {"r²SCAN": 1.09, "LAK": 1.16, "PBEsol": 1.01}, "parts_of_PBEsol's_change_eV": {"initial_state": 0.53, "final_state": 0.48}}, {"atom": "N112", "which": "3.5 Å from the defect's centre", "place": "in the electrode's outer plane at interface 1", "bonds_angstrom": {"Ti116": 2.029, "Ti94": 2.082, "Ti123": 2.104, "Ti124": 2.105, "Ti117": 2.13}, "bader_charge": -1.69, "N 1s shift, eV": {"r²SCAN": -0.58, "LAK": -0.59, "PBEsol": -0.56}, "parts_of_PBEsol's_shift_eV": {"initial_state": -0.51, "final_state": -0.05}, "N 1s binding energy from the Fermi level, eV": {"r²SCAN": 396.6, "LAK": 396.52, "PBEsol": 396.84}, "change_eV": {"r²SCAN": -0.25, "LAK": -0.26, "PBEsol": -0.24}, "parts_of_PBEsol's_change_eV": {"initial_state": -0.24, "final_state": 0.0}}], "near_atoms_angstrom": {"Si312": [0.0, 0.0, 0.0], "O166": [-1.36, 0.41, 0.78], "O233": [1.17, -0.57, 1.02], "O219": [-0.12, -1.28, -1.04], "O213": [0.97, 1.08, -0.85], "Hf199": [1.9, -1.81, -0.83], "O217": [-1.24, 2.48, -1.3], "O165": [-2.82, -0.08, -1.4], "Hf156": [0.44, 3.12, -0.45], "O141": [1.02, 2.7, 1.6], "O180": [-1.73, -2.75, 0.87], "Hf227": [1.74, -0.08, 3.0], "Hf195": [-3.17, -1.45, 0.05], "N112": [-0.69, 0.33, -3.41], "O285": [-0.15, -0.92, 3.39], "O158": [1.06, -3.35, 0.53], "Ti116": [1.3, 0.76, -3.4]}, "PBEsol's initial-state changes of the near atoms' lines, with no hole, eV": {"O166 1s": 0.56, "O233 1s": 0.53, "O219 1s": 0.15, "O213 1s": 0.2, "Hf199 4f": 0.06, "O217 1s": -0.64, "O165 1s": -0.58, "Hf156 4f": -0.39, "O141 1s": -0.42, "O180 1s": 0.02, "Hf227 4f": -0.13, "Hf195 4f": -0.03, "N112 1s": -0.24, "O285 1s": 0.0, "O158 1s": -0.12, "Ti116 2p": -0.1}}], "agreement_of_the_functionals_on_the_changes": {"margin": 0.1, "all methods": {"on_each_atom's_sign": {"agree": 2, "disagree": 0}, "on_each_pair's_order": {"agree": 1, "disagree": 0}}, "LAK against r²SCAN": {"on_each_atom's_sign": {"agree": 2, "disagree": 0}, "on_each_pair's_order": {"agree": 1, "disagree": 0}, "mean_difference": 0.03, "mean_absolute_difference_as_percent_of_the_mean_size": 6.0, "mean_absolute_difference_in_changes_between_atoms_as_percent_of_their_mean_size": 6.0}, "PBEsol against r²SCAN": {"on_each_atom's_sign": {"agree": 2, "disagree": 0}, "on_each_pair's_order": {"agree": 1, "disagree": 0}, "mean_difference": -0.035, "mean_absolute_difference_as_percent_of_the_mean_size": 6.7, "mean_absolute_difference_in_changes_between_atoms_as_percent_of_their_mean_size": 6.7}}, "median minutes for one hole on 32 CPUs, with each functional starting from the last one's orbitals": {"PBEsol": 23.1, "r²SCAN": 12.9, "LAK": 12.1}, "run_times": ["single points of the ground state in VASP, in PBEsol, then r²SCAN, then LAK, 2 runs (311 atoms): 2,135 to 4,031 s each on 32 vCPUs (AMD EPYC).", "single points with a core hole in VASP, in PBEsol, then r²SCAN, then LAK, 15 runs (311 atoms): 1,537 to 6,533 s each on 32 vCPUs (AMD EPYC, Intel Xeon)."]}